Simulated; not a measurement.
{"step": "Ti(NH)F3* → Ti(NH)F2* + F*", "face": "TiN(100)", "about": "Part of a network of reactions for the thermal atomic layer deposition of TiN on itself. The slab was cut from the crystal at rev-vdW-DF2's lattice (a = 4.230 Å), and is 6.4 Å thick, with its lowest 50% of atoms held and N and Ti outermost. In rev-vdW-DF2 it had the lowest surface energy of 6 endings with the film's own formula, of 6 low-index faces that aren't polar, each in its smallest cell. In rev-vdW-DF2's tests of this slab with Cl, CO and an adatom, a finer k-mesh than the energies' moved an energy of adsorption by up to 0.03 eV (1.4%), a wider cell (where the site was the same) by 0.010 eV (0.5%), and more held layers by 0.12 eV (6.2%), where the percentages are of those energies' mean size. Its low work function can bring the program's warning of density in the vacuum, but 7.5 Å more vacuum moved the energies of NH₃, NH₂ and Br by under 0.001 eV (0.1% of their binding). Vibrations are taken on a rigid slab, so by the reduced mass the stretch of a bond to one of its N, other than H's, can be a quarter or more too low.", "method": "Plane-wave PAW DFT in our DFT code. rev-vdW-DF2 made the structures and vibrations, from starts that learned potentials proposed, and r²SCAN+rVV10, optB88-vdW and RPBE are single points on those structures. optB88-vdW is close kin to rev-vdW-DF2, so their agreement shows little, and RPBE has no dispersion, so it binds large fragments too weakly. A star marks what is adsorbed. Each fragment is alone in its cell on a clean face, where a film that grows is crowded and rough. Energies are electronic, with no zero-point energy unless they say so. The slab is Ti48N48, with its lowest 48 atoms held, in a cell of 1.07 nm² by 22.5 Å, with a dipole correction. Its k-mesh is 2×2 shifted for structures and 3×3 for energies, which are extrapolated from a Gaussian smearing of 0.2 eV. Each energy had a search for lower electronic states. rev-vdW-DF2's also tested for a magnet, and the other methods have spin only where it found one. Wavenumbers are with the slab held still, so by the reduced mass the stretch of a bond to one of its atoms is too low, by up to about half where that atom is much the lighter. Reactants and products are each at their lowest found, and apart, from runs that aren't among those timed here. Atoms count as bonded within 1.22 times the sum of their covalent radii plus 0.1 Å, and hollows of different stacking aren't told apart.", "search": "The learned potential PET-MAD began 18 scans and 40 guesses with the bonds half made, and refined the lowest, which it also tried at 24 other places. Another learned potential climbed from 32 copies of the lowest tops. DFT tried 3 of the lowest paths, and a lower one may exist. Moves between sites and conformers are taken to be faster than the step. One calculator jumped between all these structures, which is the likely cause of any warning on its trajectory's energy.", "known_errors": ["Against 15 barriers of small molecules on Ru, Rh, Ir and NiAl, derived from measurements (three are those of functionals that match molecular beams, one of them RPBE), the mean absolute error was 0.41 eV (46% of the mean size) in rev-vdW-DF2, 0.50 (55%) in r²SCAN+rVV10, 0.35 (39%) in optB88-vdW and 0.16 (18%) in RPBE. On average rev-vdW-DF2 put the 7 from the gas 0.56 eV (77%) too low, the 5 splittings on the surface 0.29 eV (31%) too low and the 3 recombinations 0.28 eV (22%) too high. In rev-vdW-DF2, 29 differences between them of over 0.2 eV (0.87 on average) were 58% off, and 86% had the right sign. So rev-vdW-DF2 missed our pass mark (0.2 eV and 25%, with differences under 50% off and 85% right in sign). RPBE met it. Trends between faces are barely tested. No measured case had a halogen, a precursor or a large ligand, or was on Mo or a silicide.", "In all 26 whole reactions that were checked against tabulated enthalpies (of metal halides, carbonyls and RuO₄), all four methods put the way from the gaseous precursor to the film too far uphill, by a mean 1.6 to 1.9 eV a molecule (47% to 57% of the mean size). Their spread doesn't show this error, and how it's shared among the steps is unknown.", "A random 162 steps were searched again on PET-MAD alone, about three times as hard and from another seed. In rev-vdW-DF2 its top was over 0.1 eV lower (about 14% of a typical barrier) in 24, and that much higher in 11. Only 10 of the lower ones were converged saddles that lead to the products, and those were at most 0.5 eV lower.", "As a test of the program alone, VASP made r²SCAN+rVV10 single points on the same structures for 1099 steps of smaller fragments without spin. Its barriers differed from our DFT code's by a mean 0.004 eV (0.6% of their mean size), and by at most 0.03."], "outcome": "The top is a saddle that was converged on DFT's forces, with a negative curvature along its mode. DFT relaxations from its two sides gave the structures before and after it. Those could stop at 0.05 eV/Å, so either may be a shelf and no true minimum.", "top_above_the_reactants_eV": {"rev-vdW-DF2": 1.61, "r²SCAN+rVV10": 1.81, "optB88-vdW": 1.62, "RPBE": 1.34, "range": "0.47 eV, 29% of their mean size (0.20 eV without RPBE)"}, "reaction_energy_eV": {"rev-vdW-DF2": 0.83, "r²SCAN+rVV10": 1.0, "optB88-vdW": 0.84, "RPBE": 0.44, "range": "0.56 eV, 72% of their mean size (0.17 eV without RPBE)", "signs": "agree"}, "rates": {"about": "By transition-state theory, at kT/h over the highest in free energy of the top and the two sides, with no tunnelling, diffusion or count of equivalent paths. Where two fragments meet, a constant is per site, and is to be multiplied by both coverages. The adsorbate's atoms vibrate harmonically on a rigid slab, with imaginary modes and those under 50 cm⁻¹ raised to that, which understates the entropy of what is loosely bound.", "°C": [200, 300, 400], "forward": {"rev-vdW-DF2_zero_point_change_to_the_top_eV": -0.03, "rev-vdW-DF2_prefactor_over_the_top_at_300_°C_per_s": "3.8e+13", "log10_rate_constant_per_s": {"rev-vdW-DF2": [-3.3, -0.3, 1.8], "r²SCAN+rVV10": [-5.5, -2.1, 0.3], "optB88-vdW": [-3.4, -0.4, 1.7], "RPBE": [-0.5, 2.0, 3.8], "range": [5.0, 4.1, 3.5], "range_without_RPBE": [2.2, 1.8, 1.5]}}, "backward": {"rev-vdW-DF2_zero_point_change_to_the_top_eV": -0.01, "rev-vdW-DF2_prefactor_over_the_top_at_300_°C_per_s": "2.3e+12", "log10_rate_constant_per_s": {"rev-vdW-DF2": [4.1, 5.6, 6.6], "r²SCAN+rVV10": [3.8, 5.3, 6.4], "optB88-vdW": [4.2, 5.6, 6.6], "RPBE": [2.8, 4.5, 5.7], "range": [1.4, 1.1, 0.9], "range_without_RPBE": [0.4, 0.3, 0.2]}}}, "in_rev-vdW-DF2": {"apart": {"Ti(NH)F3*": "Ti to 1 N and 4 Ti; F to 1 Ti (×3); N to 1 Ti", "Ti(NH)F2*": "Ti to 1 N and 4 Ti; F to 1 Ti; N to 1 Ti", "F*": "F to 1 Ti"}, "along_the_path": {"before": {"eV_against_the_top_on_the_structures_mesh": -1.64, "parting_Ti1–F4_Å": 2.04, "bonded": "Ti to 1 N and 4 Ti; F to 1 Ti (×3); N to 1 Ti"}, "top": {"eV_against_the_top_on_the_structures_mesh": 0.0, "parting_Ti1–F4_Å": 3.52, "bonded": "Ti to 1 N and 4 Ti; F to 1 Ti; F to 2 Ti; N to 1 Ti"}, "after": {"eV_against_the_top_on_the_structures_mesh": -0.73, "parting_Ti1–F4_Å": 4.84, "bonded": "Ti to 1 N and 4 Ti; F to 1 Ti (×2); N to 1 Ti"}}, "at_the_top": {"bonds_to_the_slab_Å": {"Ti1–N(s)": [1.96], "Ti1–Ti(s)": [2.84, 2.93, 3.23, 3.27], "F3–Ti(s)": [2.14], "F4–Ti(s)": [2.21, 2.21], "N5–Ti(s)": [2.03]}, "own_bonds_Å": {"Ti1–F2": 1.81, "Ti1–F3": 1.92, "Ti1–N5": 1.82, "N5–H6": 1.02}, "bader_charge_e": -1.12, "bader_charges_e": {"Ti1": 1.97, "F2": -0.69, "F3": -0.73, "F4": -0.76, "N5": -1.29, "H6": 0.37}, "work_function_eV": {"clean": 3.17, "with_it": 4.11}, "d_band_centre_of_the_bonded_atoms_when_clean_eV": 0.79, "largest_move_of_a_slab_atom_Å": 0.23, "wavenumbers_cm-1": "119i 62 91 126 145 184 236 247 258 299 329 354 437 522 591 672 731 3422", "structure_Å": "Ti1 0.00 0.00 2.08; F2 -1.04 -1.13 3.04; F3 1.91 0.13 2.07; F4 1.52 -3.15 1.69; N5 -0.59 1.73 2.09; H6 -1.03 2.32 2.80; Ti(s) -2.32 -0.67 -0.12; Ti(s) -0.62 1.91 0.07; Ti(s) 1.99 0.20 -0.06; Ti(s) 0.31 -2.43 -0.02; N(s) -0.16 -0.25 0.14; Ti(s) 2.68 -3.94 -0.02"}}, "run_times": ["a search for a fragment's poses with the learned potential PET-MAD (102 atoms): 417 s on 16 vCPUs (Intel Xeon).", "a search for a step's saddles with the learned potential PET-MAD (102 atoms): 1,465 s on 16 vCPUs (AMD EPYC).", "rev-vdW-DF2 search for a saddle and its ends in our DFT code, with the learned potential PET-MAD choosing the steps, 2 runs (102 atoms): 700 to 1,319 s each on 16 vCPUs (AMD EPYC, Intel Xeon).", "rev-vdW-DF2 relaxation of a slab in our DFT code (96 atoms): 72 s on 16 vCPUs (Intel Xeon).", "rev-vdW-DF2 single point on a slab in our DFT code, with a search for lower electronic states, 3 runs (96 to 102 atoms): 50 to 317 s each on 16 vCPUs (AMD EPYC, Intel Xeon).", "r²SCAN+rVV10 single point on a slab in our DFT code, with a search for lower electronic states, 2 runs (96 to 102 atoms): 131 to 158 s each on 16 vCPUs (AMD EPYC).", "optB88-vdW single point on a slab in our DFT code, with a search for lower electronic states, 2 runs (96 to 102 atoms): 53 to 105 s each on 16 vCPUs (AMD EPYC, Intel Xeon).", "RPBE single point on a slab in our DFT code, with a search for lower electronic states, 2 runs (96 to 102 atoms): 47 to 72 s each on 16 vCPUs (AMD EPYC, Intel Xeon).", "searches for saddles and their ends with a learned potential, and not DFT (102 atoms): 32 s on one shared H100.", "rev-vdW-DF2 force constants of an adsorbate by finite differences in our DFT code (102 atoms): 1,174 s on 16 vCPUs (Intel Xeon)."]}